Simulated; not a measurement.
{"material": "amorphous Zr₅₆Y₃₁Ta₁₃ oxide", "family": "amorphous high-κ oxides", "design": {"base": "Zr", "second": "Y", "second_percent": 31, "third": "Ta", "third_percent": 13, "fourth": null, "fourth_percent": 0, "nitrogen": 0}, "nominal_atomic_percent": {"O": 65.64, "Ta": 4.47, "Y": 10.65, "Zr": 19.24}, "method": "One cell of this glass, which learned potentials quenched from the melt and DFT then relaxed. One cell's values scatter about the glass's. Springs kept the hot anions from pairing. So fast a quench leaves more disorder than a real glass has, and the composition may really crystallise or unmix. VASP then calculated the cells in r²SCAN+rVV10 at one k-point, without spin. A cell counts as relaxed if no force is over 0.15 eV/Å. A learned potential proposes how the ions follow a strain or a field, and directions in which it slides are pinned. That can leave one cell's modulus a fifth too high. The moduli are Voigt's averages, an upper bound. Neighbours are counted within 1.32 times the cation's usual distance to its three nearest anions, and their means are over the cations. The mean bond length averages each kind of bond's median. The formation energy is from the elements' crystals and molecules, whose runs had their own cutoff and k-meshes, with no correction. The electrons' responses are plain r²SCAN's. The spectrum is of independent electrons on a finer mesh, with the empty bands raised by HSE06's shift. Tauc's line is fitted where α is 30,000 to 200,000 per cm, and no gap is given where it ends well below the cells' lowest transitions. The index is at 633 nm, from ε∞ in a finite field, with that spectrum's dispersion.", "check_against_measurements": {"summary": "Against measurements on dense films and bulk glasses of oxides and oxynitrides, this method's mean error, and its root-mean-square error in a change, were: density 1% low and 5% (45 cases); Young's modulus 18% low and 21% (29 cases); index 1% high and 3% (34 cases); dielectric constant κ 3% low and 37% (76 cases); Tauc gap 13% low and 23% (31 cases, and 1 with no value). Over amorphous materials of all sorts, they were 1% high and 2% for 50 bond lengths, and 1% high and 13% for 53 coordination numbers. No formation energy or thermal conductivity was compared.", "properties": {"density": {"bar": "met", "least_change_taken_as_resolved": "12%"}, "Young's modulus": {"bar": "missed, with an error in a change of 21% (23% among films), against a bar of 11% and 64% for predicting no change", "least_change_taken_as_resolved": "26%"}, "refractive index": {"bar": "missed, with an error in a change of 4.1% among films, against a bar of 3.5% and 19% for predicting no change", "least_change_taken_as_resolved": "7%"}, "dielectric constant κ": {"bar": "missed, with an error in a change of 37% (45% among films), against a bar of 15% and 90% for predicting no change", "least_change_taken_as_resolved": "57%"}, "Tauc gap": {"bar": "missed, with an error in a change of 23%, against a bar of 9% and 39% for predicting no change", "least_change_taken_as_resolved": "26%"}, "mean bond length": {"bar": "missed, with an error in a change of 2.7% among films, against a bar of 2% and 22% for predicting no change", "least_change_taken_as_resolved": "4%"}, "mean coordination number": {"bar": "missed, with an error in a change of 13% (15% among films), against a bar of 10% and 69% for predicting no change", "least_change_taken_as_resolved": "17%"}}}, "known_limit": "In the comparison with measurements, five of nine films with much La or Zr had a calculated κ of 1.6 to 1.8 times the measured one, though two of LaLuO₃ had a third too little. So a rise in κ that comes from adding either may not be real.", "atoms_in_the_cell": {"O": 63, "Ta": 4, "Y": 10, "Zr": 19}, "density_g_per_cm3": 5.515, "youngs_modulus_gpa": 109.398, "mean_coordination": 6.152, "mean_bond_length_angstrom": 2.153, "formation_energy_ev_per_atom": -3.619, "bulk_modulus_gpa": 103.119, "shear_modulus_gpa": 41.339, "failures": [], "structure_from_the_learned_potential": {"cubic_cell_side_angstrom": 10.955, "positions_angstrom": {"O": [[4.564, 0.723, 8.984], [0.769, 0.393, 10.773], [8.178, 3.871, 7.755], [6.958, 0.08, 5.382], [2.765, 3.008, 3.052], [9.251, 10.364, 10.478], [1.634, 8.8, 10.896], [8.785, 4.751, 5.265], [10.168, 1.264, 7.813], [7.585, 2.19, 2.41], [7.189, 4.814, 2.615], [9.815, 10.406, 5.517], [0.142, 4.054, 7.422], [2.736, 7.35, 4.965], [4.42, 1.498, 6.39], [4.259, 8.996, 10.697], [3.244, 6.66, 10.213], [4.26, 0.079, 0.968], [4.972, 2.884, 1.609], [5.792, 7.96, 4.663], [10.821, 9.77, 2.612], [1.518, 6.878, 7.275], [1.232, 9.362, 5.874], [8.879, 5.502, 10.463], [10.118, 2.735, 10.239], [5.782, 4.994, 0.275], [5.716, 3.5, 7.291], [10.316, 5.11, 2.63], [3.622, 5.89, 1.999], [6.381, 5.645, 5.576], [6.536, 6.496, 8.473], [9.591, 6.233, 7.844], [1.101, 5.147, 5.092], [6.293, 10.397, 2.693], [9.962, 7.792, 0.36], [0.476, 5.751, 9.846], [3.758, 4.89, 4.587], [1.877, 1.496, 5.271], [10.344, 7.432, 5.226], [7.607, 0.809, 8.015], [10.684, 8.623, 8.644], [1.796, 0.745, 2.188], [2.802, 8.962, 8.401], [4.093, 9.742, 5.708], [6.669, 8.292, 10.417], [7.452, 2.957, 10.569], [1.232, 4.29, 0.919], [4.225, 4.01, 9.258], [5.605, 8.891, 7.836], [2.036, 1.496, 8.384], [8.187, 8.414, 7.072], [4.184, 6.942, 7.124], [2.758, 2.248, 0.228], [2.868, 9.083, 2.868], [10.31, 2.126, 5.255], [7.87, 2.389, 5.122], [5.1, 8.071, 2.113], [2.753, 3.554, 6.696], [10.524, 2.109, 2.35], [1.224, 6.976, 1.957], [6.891, 0.357, 10.764], [4.384, 0.915, 3.659], [5.684, 3.13, 4.602]], "Ta": [[2.852, 8.588, 6.481], [7.009, 3.916, 6.01], [3.454, 1.486, 1.911], [6.657, 3.585, 1.258]], "Y": [[9.17, 3.466, 3.466], [0.366, 0.68, 3.882], [0.946, 8.233, 3.77], [6.435, 4.422, 9.177], [8.59, 7.625, 9.474], [3.492, 4.476, 0.225], [5.693, 10.928, 7.219], [1.804, 4.972, 3.034], [2.786, 10.769, 9.969], [5.422, 6.048, 3.43]], "Zr": [[0.63, 2.251, 0.66], [0.816, 2.188, 6.9], [10.347, 5.568, 6.107], [3.619, 2.669, 4.933], [3.171, 7.796, 1.238], [4.747, 9.432, 3.671], [9.812, 4.419, 8.987], [10.805, 9.677, 0.599], [4.937, 7.691, 9.29], [10.157, 8.788, 6.67], [3.853, 2.382, 8.149], [6.431, 7.494, 6.565], [1.338, 7.459, 9.228], [5.989, 9.85, 0.667], [2.833, 5.565, 6.226], [10.577, 5.914, 0.839], [8.841, 0.988, 6.309], [6.463, 1.275, 3.86], [8.481, 1.105, 9.805]]}}, "structure_relaxed_by_dft": {"cubic_cell_side_angstrom": 10.945, "positions_angstrom": {"O": [[4.574, 0.724, 8.982], [0.771, 0.393, 10.757], [8.184, 3.839, 7.755], [6.945, 0.082, 5.367], [2.774, 3.009, 3.035], [9.226, 10.36, 10.506], [1.643, 8.805, 10.889], [8.768, 4.745, 5.291], [10.177, 1.255, 7.8], [7.605, 2.203, 2.393], [7.183, 4.817, 2.621], [9.801, 10.405, 5.498], [0.15, 4.057, 7.434], [2.728, 7.33, 4.957], [4.405, 1.487, 6.387], [4.258, 8.984, 10.673], [3.222, 6.655, 10.212], [4.247, 0.05, 0.983], [4.99, 2.849, 1.61], [5.771, 7.963, 4.667], [10.805, 9.755, 2.624], [1.487, 6.86, 7.269], [1.228, 9.343, 5.873], [8.869, 5.488, 10.48], [10.114, 2.721, 10.239], [5.773, 4.988, 0.267], [5.739, 3.433, 7.298], [10.317, 5.124, 2.643], [3.629, 5.89, 1.999], [6.354, 5.634, 5.587], [6.523, 6.492, 8.457], [9.559, 6.228, 7.857], [1.09, 5.132, 5.083], [6.305, 10.399, 2.684], [9.993, 7.785, 0.321], [0.478, 5.722, 9.829], [3.754, 4.875, 4.594], [1.881, 1.486, 5.257], [10.316, 7.428, 5.234], [7.615, 0.775, 8.002], [10.677, 8.631, 8.64], [1.785, 0.755, 2.177], [2.791, 8.932, 8.392], [4.072, 9.754, 5.692], [6.659, 8.279, 10.402], [7.462, 2.963, 10.551], [1.227, 4.291, 0.924], [4.218, 4.048, 9.222], [5.575, 8.874, 7.81], [2.042, 1.484, 8.369], [8.174, 8.433, 7.083], [4.154, 6.932, 7.116], [2.768, 2.252, 0.213], [2.856, 9.074, 2.885], [10.311, 2.142, 5.255], [7.87, 2.381, 5.092], [5.094, 8.088, 2.104], [2.739, 3.537, 6.69], [10.522, 2.127, 2.354], [1.233, 6.974, 1.953], [6.863, 0.374, 10.743], [4.381, 0.911, 3.649], [5.683, 3.129, 4.594]], "Ta": [[2.86, 8.571, 6.47], [6.995, 3.9, 5.987], [3.457, 1.483, 1.904], [6.662, 3.587, 1.254]], "Y": [[9.176, 3.482, 3.474], [0.363, 0.678, 3.873], [0.919, 8.207, 3.773], [6.434, 4.422, 9.161], [8.576, 7.624, 9.471], [3.482, 4.494, 0.209], [5.693, 10.918, 7.213], [1.809, 4.969, 3.032], [2.783, 10.754, 9.939], [5.416, 6.056, 3.43]], "Zr": [[0.644, 2.248, 0.663], [0.827, 2.192, 6.89], [10.342, 5.572, 6.124], [3.615, 2.66, 4.925], [3.164, 7.805, 1.239], [4.735, 9.445, 3.668], [9.799, 4.399, 8.993], [10.796, 9.68, 0.607], [4.918, 7.67, 9.276], [10.148, 8.8, 6.67], [3.86, 2.386, 8.145], [6.439, 7.492, 6.558], [1.325, 7.452, 9.229], [5.984, 9.838, 0.663], [2.822, 5.551, 6.228], [10.571, 5.899, 0.832], [8.836, 0.997, 6.305], [6.476, 1.269, 3.83], [8.465, 1.111, 9.804]]}}, "run_times": ["melt and quench on the learned potential PET-MAD-S 1.6 (with VASP's single points, to correct its pressure), 6 runs (96 to 102 atoms): 5,794 to 10,084 s each on 4 vCPUs (AMD EPYC).", "r²SCAN+rVV10 relaxation in VASP, 6 runs (96 to 102 atoms): 274 to 521 s each on 16 vCPUs (AMD EPYC, Intel Xeon).", "r²SCAN response to a field in VASP, 4 runs (96 to 102 atoms): 1,223 to 2,461 s each on 16 vCPUs (AMD EPYC, Intel Xeon).", "r²SCAN+rVV10 force constants in VASP, 4 runs (96 to 102 atoms): 375 to 675 s each on 16 vCPUs (AMD EPYC, Intel Xeon).", "r²SCAN+rVV10 elastic constants in VASP, 6 runs (96 to 102 atoms): 457 to 949 s each on 16 vCPUs (AMD EPYC, Intel Xeon).", "HSE06 levels in VASP, 4 runs (96 to 102 atoms): 182 to 414 s each on 16 vCPUs (AMD EPYC, Intel Xeon).", "r²SCAN optical spectrum in VASP, 4 runs (96 to 102 atoms): 471 to 1,036 s each on 16 vCPUs (AMD EPYC, Intel Xeon)."]}